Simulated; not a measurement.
{"formula": "WO3", "space_group": "Pm", "property": "spin–orbit splittings at the band edges", "method": {"name": "r²SCAN with spin–orbit coupling", "program": "dft", "known_error": "In our tests on 11 semiconductors with no atom heavier than tellurium, r²SCAN's split-off energies were typically 5% under the measured ones (in Carrier and Wei, arXiv:cond-mat/0403409), while its gaps are usually too narrow, and its spin splittings have had only one test against measurement (Sakano et al., arXiv:1205.3005)."}, "notes": ["The bands, and so the gap, were made self-consistent with spin–orbit coupling, with no atom moved.", "Coordinates of k are in the reciprocal axes of the conventional cell.", "The remaining notes are on the crystal's structure and ground state.", "In a wide-gap oxide of Ti, V, Nb, Ta, Mo or W, the gap in r²SCAN is typically 0 to 15% below the measured edge of absorption, by our tests.", "With spin–orbit coupling a gap in r²SCAN is usually too narrow, so it needn't be nearer the real one than the gap without."], "caution": "The crystal's structure or ground state is in some doubt; see the notes after the results.", "values": {"r²SCAN_gap_without_the_coupling_eV": 3.11, "r²SCAN_gap_with_the_coupling_eV": 3.0, "valence_top_at": "near k = (0.5, 0.31, 0)", "conduction_bottom_at": "near k = (0.12, 0.19, 0.27)", "valence_spin_splitting_meV": 8, "conduction_spin_splitting_meV": 100}, "measured": ["Measured on WO3 (phase not stated): band gap 2.6 eV (direct).", "Measured on WO3 (P21/c): band gap 2.6 eV (n-type).", "Measured on WO3 (monoclinic, P21/c): band gap 2.8 eV."], "structure": {"cell": {"a": 7.648, "b": 7.25, "c": 8.109, "beta": 100.1}, "sites": [["W", "1a", 0, 0, 0], ["W", "1a", 0.4863, 0, 0.0336], ["W", "1b", 0.5998, 0.5, 0.6068], ["W", "2c", 0.2194, 0.2549, 0.6977], ["W", "2c", 0.8427, 0.2444, 0.3269], ["O", "1a", 0.2333, 0, 0.6457], ["O", "1a", 0.2919, 0, 0.1196], ["O", "1a", 0.7708, 0, 0.9365], ["O", "1a", 0.865, 0, 0.4137], ["O", "1b", 0.2127, 0.5, 0.7809], ["O", "1b", 0.7062, 0.5, 0.808], ["O", "1b", 0.8517, 0.5, 0.2741], ["O", "2c", 0.0515, 0.2924, 0.5176], ["O", "2c", 0.0731, 0.1794, 0.8594], ["O", "2c", 0.4074, 0.3259, 0.5945], ["O", "2c", 0.4257, 0.185, 0.8882], ["O", "2c", 0.6419, 0.18, 0.1864], ["O", "2c", 0.7104, 0.3208, 0.4971], ["O", "2c", 0.9911, 0.1818, 0.1766]], "relaxed_in": "r²SCAN", "starting_structure": "a calculated one from the Materials Project"}, "ground_state": {"method": "r²SCAN", "program": "dft", "energy_above_hull_meV_per_atom": 59, "magnetic_order": "none"}, "notes_on_the_results": {"notes": ["Without the coupling, neither edge is a threefold level that lies clear of the other bands, so no split-off energy is given.", "Spins at the valence edge: the band's two branches lie 8.1 meV apart. The edge lies 0.163 Å⁻¹ from the zone-boundary point k = (0.5, 0.5, 0), where time reversal makes them meet, and 44 meV higher than the band there. That is more than the splitting, so the edge has been moved by something else, and no linear coefficient describes it. Close to that point the band's branches part by 2αk, with α of 0.07 eV Å along [0 1 0], under 0.05 along [3 0 −1], and next to nothing at right angles to both, which doesn't count as the edge's.", "Spins at the conduction edge: the band's two branches lie 101 meV apart. The edge is a valley away from the k-points at which time reversal makes them meet, so it has no linear coefficient. Of such points the band comes nearest to the edge at the zone-boundary point k = (0, 0, 0.5), 68 meV higher, near which its branches part by 2αk, with α of 0.44 eV Å along [0 1 0], 0.07 along [1 0 −2], and next to nothing at right angles to both.", "The remaining notes are on the crystal's structure and ground state.", "The crystal lies 59 meV per atom above another structure of this formula, a measured one (COD 2106293) in space group P-1."]}, "run_times": {"this_property": ["r²SCAN+SOC single point with band energies (28 atoms, 24 k-points, with a search for the band edges over many further k-points): 2.5 min on 16 vCPUs (AMD EPYC)."]}}